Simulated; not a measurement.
{"formula": "SrBi2FeO6", "space_group": "R3", "property": "band gap", "method": {"name": "HSE06, without phonons or spin–orbit coupling", "program": "dft", "known_error": "In our tests on 44 magnetic insulators of 3d metals, HSE06 missed the measured gap, mostly an edge of absorption, by 0.7 eV on average, and was usually too wide."}, "notes": ["The least direct gap is taken within one spin.", "Spin–orbit coupling, which is left out, may narrow or close this gap.", "In our tests on 266 insulators with bismuth, it took 0.45 eV off the gap in the median, and up to 1.7.", "HSE06's band edges were sought on its k-mesh, at points where the ground state's bands lie at or near their edges, and where its own levels pointed to a narrower gap. So a place that symmetry doesn't fix is usually taken from those bands, and is only rough.", "HSE06 can hold up moments and open a false gap in a compound that is really a metal, as many with one d electron or a mixed valence are.", "HSE06 with spin–orbit coupling isn't set up here for magnets.", "Coordinates of k are in the reciprocal axes of the conventional cell.", "The remaining notes are on the crystal's structure and ground state.", "r²SCAN+U can choose the wrong magnetic order, or give one to a crystal that really has none."], "caution": "The crystal's structure or ground state is in some doubt; see the notes after the results.", "values": {"band_gap_eV": 0.47, "gap_type": "between opposite spins", "valence_top_at": "Γ", "conduction_bottom_at": "zone-boundary point k = (0, 0, 1.5)", "least_direct_gap_eV": 1.2, "least_direct_gap_at": "near k = (0.1, −0.07, 1.5)", "band_gap_with_spin_orbit_eV": null, "sizes_of_the_largest_moments_within_atomic_spheres_μB": {"Fe": 4.01, "Bi": 0.11}}, "structure": {"cell": {"a": 5.776, "c": 15.209}, "sites": [["Sr", "3a", 0, 0, 0], ["Bi", "3a", 0, 0, 0.2195], ["Bi", "3a", 0, 0, 0.7299], ["Fe", "3a", 0, 0, 0.5194], ["O", "9b", 0.0513, 0.3333, 0.126], ["O", "9b", 0.084, 0.7021, 0.2827]], "relaxed_in": "r²SCAN+U (U = 2.5 eV on Fe)", "starting_structure": "a calculated one from the Alexandria database"}, "ground_state": {"method": "r²SCAN+U", "program": "dft", "energy_above_hull_meV_per_atom": 132, "band_gap_eV": 0.0, "band_gap_with_spin_orbit_eV": 0.0, "magnetic_order": "ferromagnetic", "kind_of_order_is_decided_in_this_method": false}, "notes_on_the_results": {"notes": ["The valence top is in the minority spin, and the conduction bottom in the other.", "The remaining notes are on the crystal's structure and ground state.", "The magnetic order is undecided, since the lowest states are too close to rank with confidence.", "The gap depends on the order: in r²SCAN+U and on the same k-points, another state, with opposed spins and no net moment, has a gap of 0.46 eV.", "The Fe ions lie on a symmetry axis and, by a rough count from the net moment, may have their d level partly filled, and no run started from a Jahn–Teller distortion that alternates from ion to ion. So r²SCAN+U could have missed a gap that needs such a distortion, or an order of the orbitals or charges.", "The crystal comes out as a metal with its U, which suits insulators: a U favours moments, and an order of charges or orbitals that would open a gap can be missed."]}, "run_times": {"this_property": ["HSE06 single point with band energies, 4 runs (10 atoms, 100 k-points, spin-polarised): from 51 s (bands at 4 k-points) to 81 s (bands at 15 k-points) on 16 vCPUs (AMD EPYC), summing to 4.2 min.", "PBEsol+U single point, 2 runs (10 atoms, 16 k-points, spin-polarised): 5 s each on 4 vCPUs (AMD EPYC).", "PBEsol+U search for the lowest filling of the orbitals (10 atoms, 16 k-points, spin-polarised, light settings): 4 s on 4 vCPUs (AMD EPYC).", "Together these used 68 vCPU-minutes."]}}